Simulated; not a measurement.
{"formula": "LaPdAu4", "space_group": "F-43m", "property": "relaxed structure and formation energy", "method": {"name": "r²SCAN", "program": "our DFT code", "known_error": "On alloys and other crystals with few anions or none in our tests, it missed measured formation enthalpies by 0.05 eV per atom and volumes by 1.5% on average. Its competing phases and elements may have used any of our builds. Put on one zero, their energies agreed within 0.13 meV per atom in nine of ten, but about one magnetic run in fifty ended in another state."}, "notes": ["A learned potential took the relaxation's first steps, and DFT finished it. No distortion of lower symmetry was looked for, except any that an order of spins or orbitals brings, so the crystal may be unstable against one.", "The values with spin–orbit coupling rest on a further run, with no atom moved. All the others leave it out. In our tests on six compounds, our DFT code and VASP differed by 0.01 eV per atom on average in the coupling's effect on the formation energy.", "The hull is built from a list of measured and predicted phases of these elements, in the same method. Most of those were relaxed by a learned potential and then loosely by DFT, which in a few left the potential's cell as it was.", "In our tests the cohesive energies of 22 transition metals missed by 0.4 eV per atom on average, and a compound carries its elements' errors in proportion.", "The states at the Fermi level are averaged over about 0.1 eV.", "The formation energy is relative to double hcp La, fcc Pd (ferromagnetic in r²SCAN, unlike the real metal; the moments lower that metal by about 10 meV per Pd atom) and fcc Au.", "Our list of phases has no other structure of this formula, so none was compared."], "values": {"formation_energy_eV_per_atom": -0.544, "energy_above_hull_meV_per_atom": 82, "cohesive_energy_eV_per_atom": 4.16, "band_gap_eV": 0.0, "states_at_fermi_level_per_eV_per_atom": 0.59, "unenhanced_sommerfeld_coefficient_mJ_per_K2_per_mol_of_atoms": 1.39, "density_g_per_cm3": 14.32, "volume_Å3_per_atom": 19.97, "magnetic_order": "none", "formation_energy_with_spin_orbit_eV_per_atom": -0.562, "band_gap_with_spin_orbit_eV": 0.0, "states_at_fermi_level_with_spin_orbit_per_eV_per_atom": 0.56, "dimensions_of_bonding": 3, "is_polar": false, "nearest_neighbours_Å": {"Au–Au": 2.75, "Pd–Au": 3.24, "La–Au": 3.25}, "neighbours": {"La": "12 Au at 3.25 Å and 4 Pd at 3.39 Å", "Pd": "12 Au at 3.24 Å and 4 La at 3.39 Å", "Au": "6 Au (3 at 2.75 and 3 at 2.79 Å), 3 Pd at 3.24 Å and 3 La at 3.25 Å [icosahedron]"}, "lowest_mixture_of_other_formulas": [{"formula": "LaPd2Au3", "space_group": "Imm2", "share_of_atoms": 0.5, "formation_energy_eV_per_atom": -0.694, "structure_is_by_analogy": true}, {"formula": "LaAu6", "space_group": "C2/c", "share_of_atoms": 0.336, "formation_energy_eV_per_atom": -0.484, "structure_is_by_analogy": true}, {"formula": "La14Au51", "space_group": "P-6", "share_of_atoms": 0.164, "formation_energy_eV_per_atom": -0.712, "structure_is_from": "the Materials Project"}], "energy_above_that_mixture_meV_per_atom": 82}, "structure": {"cell": {"a": 7.826}, "sites": [["La", "4a", 0, 0, 0], ["Pd", "4c", 0.25, 0.25, 0.25], ["Au", "16e", 0.6242, 0.6242, 0.6242]], "relaxed_in": "r²SCAN", "before_relaxation": {"source": "a calculated one from the Alexandria database", "space_group": "F-43m", "cell": {"a": 7.878}, "sites": [["La", "4a", 0, 0, 0], ["Pd", "4c", 0.25, 0.25, 0.25], ["Au", "16e", 0.6243, 0.6243, 0.6243]]}}, "notes_on_the_results": {"notes": ["No lower state came from starting with parallel or opposed spins."]}, "run_times": {"relaxation_and_ground_state": ["The learned potential PET-MAD, first guess at the structure, which DFT may not use (6 atoms): 15 s on 4 vCPUs (AMD EPYC).", "Our DFT code, r²SCAN single point, 9 runs: from 9 s (6 atoms, 7×7×7 k-mesh, light settings) to 52 s (12 atoms, 216 k-points, spin-polarised, light settings) on 4 vCPUs (Intel Xeon), summing to 2.6 min.", "Our DFT code, r²SCAN single point (12 atoms, 256 k-points, spin-polarised, light settings): 20 s on 16 vCPUs (Intel Xeon).", "Our DFT code, r²SCAN relaxation (6 atoms, 7×7×7 k-mesh, 5 steps): 17 s on 4 vCPUs (Intel Xeon).", "Our DFT code, r²SCAN single point with band energies (6 atoms, 7×7×7 k-mesh, bands at 72 k-points): 18 s on 4 vCPUs (Intel Xeon).", "Our DFT code, r²SCAN single point with density of states (6 atoms, 6×6×6 k-mesh, 12×12×12 k-mesh for the density of states): 14 s on 4 vCPUs (Intel Xeon).", "Our DFT code, r²SCAN+SOC single point with density of states (6 atoms, 6×6×6 k-mesh, 12×12×12 k-mesh for the density of states): 16 s on 16 vCPUs (Intel Xeon).", "Together these used 24 vCPU-minutes."]}}